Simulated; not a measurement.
{"formula": "Mg3Ir3Si8", "space_group": "F-43m", "property": "surface energy and work function", "of": {"face": "(1 1 1)", "terminations": ["3 Ir, with Si at 0.17 Å beneath it as cut", "Mg, with 6 Si at 0.21 Å beneath it as cut"]}, "method": {"name": "r²SCAN on a slab", "program": "dft", "known_error": "In our r²SCAN tests, work functions were 0.2 eV too low on average and up to 0.7 (37 faces of 16 crystals), and five elements' mean surface energies within 21% of measurement; compounds' are untested."}, "notes": ["The surface stress is rough: in our test on one face of a metal, it went from 0.8 to 1.9 N/m with the mesh and the thickness.", "The cut breaks 14.0 Mg–Si (3.05 to 3.13 Å), 9.3 Ir–Si (2.41 Å) and 4.7 Mg–Ir (3.11 Å) bonds per nm², besides 4.7 Mg–Mg (3.47 Å) contacts, for the two new faces together.", "The slab's two sides differ, so its energy and stress are their means, and any pair of numbers is in the order of the terminations.", "The slab is bare and stoichiometric. A learned potential (PET-OMat) chose its cut and starting positions, from which r²SCAN relaxed it, with its middle held. A reconstruction may have been missed, and no other thickness was tried.", "The values leave out spin–orbit coupling."], "values": {"mean_surface_energy_J_per_m2": 1.22, "work_function_eV": [4.28, 3.62], "mean_tensile_surface_stress_averaged_over_directions_N_per_m": 0.3, "outer_atoms_move_out_from_slab_middle_A": [{"Ir": -0.16}, {"Mg": -0.53}]}, "structure": {"cell": {"a": 12.202}, "sites": [["Mg", "4a", 0, 0, 0], ["Mg", "4c", 0.25, 0.25, 0.25], ["Mg", "16e", 0.6495, 0.6495, 0.6495], ["Ir", "24f", 0.2552, 0, 0], ["Si", "16e", 0.4265, 0.4265, 0.4265], ["Si", "48h", 0.18, 0.18, 0.0302]], "relaxed_in": "r²SCAN", "starting_structure": "a calculated one from the Materials Project", "slab": {"atoms": 56, "thickness_A": 14.1, "surface_cell": {"a": 8.63, "b": 8.63, "gamma": 120.0}}}, "ground_state": {"method": "r²SCAN", "program": "dft", "energy_above_hull_meV_per_atom": 3, "magnetic_order": "none"}, "notes_on_the_results": {"notes": ["Another cut of this face gives 1.26 J/m², as the mean of its two sides.", "The remaining notes are on the crystal's structure and ground state.", "The ground state's Fermi level lies about 0.4 eV below a gap of about 0.5 eV, with 2 holes between them for every 28 atoms."]}, "run_times": {"this_property": ["The learned potential PET-OMat, first guess at the structure, which DFT may not use (28 atoms): 14 s on 4 vCPUs (AMD EPYC).", "The learned potential PET-OMat, screening and relaxations of candidate slabs, 4 runs: from 91 s (at most 112 atoms, 1 face) to 4.2 min (at most 112 atoms, 6 faces) on 16 vCPUs, summing to 12 min.", "r²SCAN relaxation in a fixed cell, 5 runs (cell with vacuum): from 49 s (56 atoms, 25 k-points, 5 steps) to 4.4 min (112 atoms, 15 k-points, 7 steps) on 16 vCPUs (AMD EPYC), summing to 11 min.", "r²SCAN single point, 10 runs: from 30 s (56 atoms, 49 k-points, cell with vacuum) to 4.4 min (56 atoms, 308 k-points) on 16 vCPUs (AMD EPYC), summing to 24 min.", "Together these used 13 vCPU-hours.", "These runs were for 5 cuts of its faces together."]}}